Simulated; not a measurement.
{"formula": "SrPd9Ga3", "space_group": "C2/m", "property": "Bader charges", "method": {"name": "r²SCAN, with Bader's analysis of the density", "program": "our DFT code", "known_error": "In our tests on over 100 crystals, our DFT code's and VASP's mean charges of an element differed by 0.01 e in the median, and by about 0.3 e at most, in perchlorates, where our DFT code's match a calculation with all the electrons."}, "notes": ["Sites are numbered by element in the order of the structure's list, and are given only where an element's atoms differ by 0.05 e or more.", "A Bader charge is not an oxidation state: in a salt it's usually smaller, and in an alloy it also counts how the atoms share the space.", "Our own script averages the atoms' charges, and gives any maximum of the density on a bond between two like atoms of a non-metal or metalloid to those atoms.", "Electrons between the atoms, as in an electride, count as an atom's unless the density has a maximum there."], "values": {"mean_charges_e": {"Sr": 1.4, "Pd": -0.33, "Ga": 0.53}, "charges_of_unlike_sites_e": {"Pd1": -0.35, "Pd2": -0.4, "Pd3": -0.27}, "mean_basin_volumes_Å3": {"Sr": 16.7, "Pd": 17.5, "Ga": 12.3}}, "structure": {"cell": {"a": 5.287, "b": 12.907, "c": 6.583, "beta": 110.09}, "sites": [["Sr", "2a", 0, 0, 0], ["Pd", "2c", 0, 0, 0.5], ["Pd", "8j", 0.095, 0.387, 0.2241], ["Pd", "8j", 0.1442, 0.1794, 0.3348], ["Ga", "2d", 0, 0.5, 0.5], ["Ga", "4e", 0.25, 0.25, 0]], "relaxed_in": "r²SCAN", "starting_structure": "a calculated one from the Alexandria database"}, "ground_state": {"method": "r²SCAN", "program": "our DFT code", "energy_above_hull_meV_per_atom": 49, "magnetic_order": "none"}, "run_times": {"this_property": ["Our DFT code, r²SCAN single point with Bader charges (13 atoms, 450 k-points): 48 s on 16 vCPUs (Intel Xeon)."]}}